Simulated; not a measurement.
{"formula": "AgAu", "space_group": "Pmmn", "property": "Bader charges", "method": {"name": "r²SCAN, with Bader's analysis of the density", "program": "our DFT code", "known_error": "In our tests on over 100 crystals, our DFT code's and VASP's mean charges of an element differed by 0.01 e in the median, and by about 0.3 e at most, in perchlorates, where our DFT code's match a calculation with all the electrons."}, "notes": ["A Bader charge is not an oxidation state: in a salt it's usually smaller, and in an alloy it also counts how the atoms share the space.", "Our own script averages the atoms' charges, and gives any maximum of the density on a bond between two like atoms of a non-metal or metalloid to those atoms.", "Electrons between the atoms, as in an electride, count as an atom's unless the density has a maximum there.", "The values leave out spin–orbit coupling."], "structure": {"origin_choice": 2, "cell": {"a": 2.884, "b": 4.806, "c": 5.027}, "sites": [["Ag", "2a", 0.25, 0.25, 0.0866], ["Au", "2b", 0.25, 0.75, 0.4113]], "relaxed_in": "r²SCAN", "starting_structure": "a calculated one from the Alexandria database"}, "values": {"mean_charges_e": {"Ag": 0.17, "Au": -0.17}, "mean_basin_volumes_Å3": {"Ag": 16.2, "Au": 18.7}}, "ground_state": {"method": "r²SCAN", "program": "our DFT code", "energy_above_hull_meV_per_atom": 26, "magnetic_order": "none"}, "notes_on_the_results": {"notes": ["The remaining notes are on the crystal's structure and ground state.", "The crystal lies 26 meV per atom above another structure of this formula, one built by analogy with a form of CuAu, in space group P4/mmm."]}, "run_times": {"this_property": ["Our DFT code, r²SCAN single point with Bader charges (4 atoms, 3,000 k-points): 56 s on 4 vCPUs (Intel Xeon)."]}}